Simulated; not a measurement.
{"formula": "Sc5Ni2", "space_group": "C2/c", "property": "electric field gradients and quadrupole couplings", "method": {"name": "r²SCAN", "program": "our DFT code", "known_error": "In our tests on 74 crystals, 83 quadrupole couplings of various elements lay typically 10% from the measured ones, and within 25% four times in five, though small ones can be far off."}, "notes": ["The gradients are for atoms at rest. Vzz is the tensor's principal value of largest size. A coupling is the size of eQVzz/h, for the isotope's tabulated quadrupole moment Q (Stone, IAEA, INDC(NDS)-0833, 2021). A site's number counts its element's sites in the structure's order.", "The gradient at Ni is less sure than the known error says. In our repeats of gradients over 0.3 × 10²¹ V/m² that passed our other checks, our DFT code's and VASP's sizes differed by over a quarter at 17 of 48 sites of Ni and 12 of 44 of Ir, against 4% of all others."], "caution": "Some of these results are doubtful; see the notes after them.", "structure": {"cell": {"a": 15.143, "b": 5.945, "c": 6.283, "beta": 95.96}, "sites": [["Sc", "4e", 0, 0.0632, 0.25], ["Sc", "8f", 0.0948, 0.3815, 0.9221], ["Sc", "8f", 0.2193, 0.0612, 0.3103], ["Ni", "8f", 0.1105, 0.2128, 0.5613]], "relaxed_in": "r²SCAN", "starting_structure": "a calculated one from the Alexandria database"}, "values": {"sites": {"Sc1": {"Vzz_1e21_V_per_m2": -0.42, "asymmetry": 0.98, "isotope": "45Sc", "quadrupole_coupling_size_MHz": 2.23, "highest_NQR_line_MHz": 0.428}, "Sc2": {"Vzz_1e21_V_per_m2": 2.26, "asymmetry": 0.82, "Vzz_axis": "at 58° to its shortest bond (to Ni)", "isotope": "45Sc", "quadrupole_coupling_size_MHz": 12.0, "highest_NQR_line_MHz": 2.39}, "Sc3": {"Vzz_1e21_V_per_m2": -3.41, "asymmetry": 0.29, "Vzz_axis": "at 88° to its shortest bond (to Ni)", "isotope": "45Sc", "quadrupole_coupling_size_MHz": 18.2, "highest_NQR_line_MHz": 3.86}, "Ni": {"Vzz_1e21_V_per_m2": 6.89, "asymmetry": 0.79, "isotope": "61Ni", "quadrupole_coupling_size_MHz": 27.0, "highest_NQR_line_MHz": 14.8}}}, "ground_state": {"method": "r²SCAN", "program": "our DFT code", "energy_above_hull_meV_per_atom": 10, "magnetic_order": "none"}, "notes_on_the_results": {"notes": ["At Ni, a coarser mesh of k-points may change the gradient by up to a quarter, or by 0.04 × 10²¹ V/m² where it is small.", "Where the asymmetry is near 1, Vzz's sign and axis say little."]}, "run_times": {"this_property": ["Our DFT code, r²SCAN single point with electric field gradients, 2 runs (14 atoms): 21 s (360 k-points) and 37 s (720 k-points) on 16 vCPUs (AMD EPYC)."]}}